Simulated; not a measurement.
{"formula": "CaNiO(AsO4)", "space_group": "P2_12_12_1", "property": "refractive index and optical absorption", "method": {"name": "r²SCAN+U by independent particles, moved to HSE06's gap, without excitons, local fields, phonons or spin–orbit coupling", "program": "dft", "known_error": "We have no test on magnets, and in our tests on 54 other crystals with direct gaps over 1.2 eV, it missed the refractive index measured below the gap by 3% on average."}, "notes": ["HSE06 can hold up moments and open a false gap in a compound that is really a metal, as many with one d electron or a mixed valence are.", "The onsets share the error of HSE06's gap. In our tests on 44 magnetic insulators of 3d metals, HSE06 missed the measured gap, mostly an edge of absorption, by 0.7 eV on average, and was usually too wide.", "Coordinates of k are in the reciprocal axes of the conventional cell.", "The remaining notes are on the crystal's structure and ground state.", "In our tests on oxides, the gap in r²SCAN with a U missed measured ones by 0.5 eV on average, and was about as often too wide as too narrow.", "r²SCAN+U can choose the wrong magnetic order, or give one to a crystal that really has none."], "caution": "Some of these results are doubtful; see the notes after them.", "structure": {"cell": {"a": 5.77, "b": 7.459, "c": 8.757}, "sites": [["Ca", "4a", 0.0275, 0.1617, 0.1639], ["Ni", "4a", 0.2465, 0.2545, 0.5034], ["As", "4a", 0.0159, 0.5962, 0.7025], ["O", "4a", 0.0016, 0.1274, 0.4232], ["O", "4a", 0.0092, 0.9123, 0.9132], ["O", "4a", 0.0772, 0.7648, 0.5825], ["O", "4a", 0.2429, 0.1209, 0.7072], ["O", "4a", 0.2467, 0.4157, 0.317]], "relaxed_in": "r²SCAN+U (U = 2.4 eV on Ni)", "starting_structure": "a calculated one from the Alexandria database"}, "values": {"refractive_index_at_long_wavelengths": 2.08, "electronic_permittivity": 4.34, "refractive_index_at_589_nm": 2.32, "refractive_index_at_589_nm_by_polarisation": {"along a": 2.62, "along b": 2.11, "along c": 2.2}, "birefringence_at_long_wavelengths": 0.289, "birefringence_at_589_nm": 0.512, "abbe_number": null, "onset_of_direct_absorption_at_1_per_μm_eV": 2.21, "onset_above_band_gap_eV": 0.36, "onset_of_direct_absorption_at_10_per_μm_eV": 2.9, "direct_absorption_at_589_nm_per_μm": 0, "efficiency_of_an_ideal_solar_cell_0.5_μm_thick_by_direct_absorption_percent": 14.4}, "ground_state": {"method": "r²SCAN+U", "program": "dft", "energy_above_hull_meV_per_atom": 55, "magnetic_order": "ferromagnetic"}, "notes_on_the_results": {"notes": ["Every transition is moved up by 1.43 eV, which makes the least direct gap 2.20 eV, as in HSE06. The band gap in HSE06 is 1.85 eV, and without a phonon or the flip of a spin nothing is absorbed between the two.", "The transition across r²SCAN+U's least direct gap, at a point near k = (0.44, 0, 0.43), is weak: its Kane energy 2|p|²/m is 0.07 eV, as a mean over polarisations (0.09 along a, 0.00 along b and 0.12 along c). That is summed over the 2 transitions within about 0.03 eV of the lowest. The first transition at that point whose mean Kane energy is 1 eV or more lies 0.76 eV higher.", "Some polarisation reaches 1 per μm at 2.20 eV, and at 2.40 eV all of them do, a spread of 0.20 eV. By axis, it is first reached at 2.20 eV along a, 2.40 eV along b and 2.20 eV along c.", "Up to 9 eV, the mean ε₂, smoothed by 0.1 eV, has peaks of 4.2 at 3.3 eV, 1.9 at 5.5 eV and 2.4 at 7.0 eV.", "The mean index rises by 0.1663 from 656 to 486 nm, for an Abbe number of 8.0, which doesn't count, since the crystal absorbs at or near those wavelengths.", "Sunlight (AM1.5G) offers 18.4 mA/cm² above the band gap of 1.85 eV, of which a film 500 nm thick on a mirror, with no reflection at its front, absorbs 10.2 by direct transitions. With only the radiative loss of a perfect absorber with that gap, a film's efficiency would be 14.4%. That is as uncertain as the absorption near the edge.", "The shift exceeds the gap that it corrects, so the strength of the absorption near the edge is uncertain. Where that absorption is strong, the index is uncertain too, even at long wavelengths. In a magnet one shift for all transitions is crude, and those within an ion's own shell, which colour many such crystals, are missing."]}, "run_times": {"this_property": ["HSE06 single point with band energies (32 atoms, 24 k-points, bands at 5 k-points, spin-polarised): 2.3 min on 16 vCPUs (AMD EPYC).", "r²SCAN+U single point with independent-particle optics (32 atoms, 128 k-points, 274 bands, k·p interpolation between the k-points, spin-polarised): 2.5 min on 16 vCPUs (AMD EPYC).", "r²SCAN+U single point with independent-particle optics (32 atoms, 128 k-points, 1 k-point for the optics, 80 empty bands, spin-polarised): 3.2 min on 16 vCPUs (AMD EPYC).", "Together these used 2.1 vCPU-hours."]}}